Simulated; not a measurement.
{"formula": "La3Fe4CmO12", "space_group": "Pm", "property": "band gap", "method": {"name": "HSE06, without phonons or spin–orbit coupling, but for the values that name the coupling", "program": "dft", "known_error": "We have no test on such magnets, and in our tests on four magnetic dioxides of actinides HSE06 missed the measured gap by 0.3 eV on average."}, "notes": ["Excitations within a partly filled d shell can absorb light far below this gap.", "That is with the moments along c, and is only an estimate, since a magnet's band edges may be other states in the two methods.", "Coordinates of k are in the reciprocal axes of the conventional cell.", "The remaining notes are on the crystal's structure and ground state.", "Nearly all the compounds of Cm from which the hull is built are copies of like elements' compounds, so a missing competing phase is likelier than usual.", "r²SCAN+U can choose the wrong magnetic order, or give one to a crystal that really has none."], "caution": "The crystal's structure or ground state is in some doubt; see the notes after the results.", "values": {"band_gap_eV": 3.63, "gap_type": "direct", "valence_top_at": "zone-boundary point k = (0.5, 0.5, 0)", "conduction_bottom_at": "zone-boundary point k = (0.5, 0.5, 0)", "least_direct_gap_eV": 3.63, "band_gap_with_spin_orbit_eV": 3.37, "sizes_of_the_largest_moments_within_atomic_spheres_μB": {"Cm": 6.44, "Fe": 3.98}}, "structure": {"cell": {"a": 5.525, "b": 7.847, "c": 5.599, "beta": 90.15}, "sites": [["La", "1a", 0, 0, 0], ["La", "1a", 0.4838, 0, 0.4963], ["La", "1b", 0.5005, 0.5, 0.5723], ["Fe", "2c", 0.4914, 0.252, 0.0339], ["Fe", "2c", 0.9937, 0.2514, 0.5367], ["Cm", "1b", 0.9804, 0.5, 0.0827], ["O", "1a", 0.5691, 0, 0.0494], ["O", "1a", 0.915, 0, 0.554], ["O", "1b", 0.0704, 0.5, 0.5075], ["O", "1b", 0.4001, 0.5, 0.0167], ["O", "2c", 0.2064, 0.2087, 0.2474], ["O", "2c", 0.283, 0.2091, 0.7444], ["O", "2c", 0.7088, 0.2936, 0.3189], ["O", "2c", 0.7841, 0.2977, 0.8262]], "relaxed_in": "r²SCAN+U (U = 2.5 eV on Fe)", "starting_structure": "a guess, made by putting other elements into another crystal's structure, with its cell estimated from like compounds, by learned potentials and a fit to DFT's volumes"}, "ground_state": {"method": "r²SCAN+U", "program": "dft", "energy_above_hull_meV_per_atom": 3, "band_gap_eV": 2.64, "band_gap_with_spin_orbit_eV": 2.38, "magnetic_order": "ferrimagnetic", "kind_of_order_is_decided_in_this_method": false}, "notes_on_the_results": {"notes": ["Both edges belong to the majority spin.", "The gap with spin–orbit coupling is HSE06's, less the 0.26 eV that the coupling takes from the gap in r²SCAN+U on this structure.", "The remaining notes are on the crystal's structure and ground state.", "The magnetic order is undecided, since most of the net moment is that of Cm spins, alone or in chains or layers, on which the other spins' couplings largely cancel, and no order was obtained that differs only in that these alternate."]}, "run_times": {"this_property": ["HSE06 single point with band energies (20 atoms, 36 k-points, bands at 8 k-points, spin-polarised): 15 min on 16 vCPUs (Intel Xeon)."]}}